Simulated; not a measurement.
{"formula": "Y3Mg3Pd2Zn", "space_group": "P-62m", "property": "optical response and colour of a metal", "method": {"name": "r²SCAN", "program": "dft", "known_error": "In our tests on 21 metals, its reflectance near 633 nm missed the measured one by 4 percentage points in the median, but by 19 to 28 in copper, TiN and AuAl₂, and in an earlier test by 38 in VN."}, "notes": ["The spectrum is that of independent particles, without local fields or spin–orbit coupling. The free electrons' damping isn't calculated, but taken as 0.1 eV. The transitions between bands are smeared by 0.1 eV, and their lifetimes, which would smooth peaks and dips, are left out.", "A reflectance is a flat surface's at normal incidence, and the colour is that of its mirror reflection in daylight. They and ε are means over polarisations. The film is free-standing and has that mean ε, and the sunlight is AM1.5G. The sphere is far smaller than the wavelength, and a value for a range is a mean over photon energy. The dip is the lowest clear local minimum from 390 to 750 nm, and its place is only rough.", "The lowest plasmon is taken as the first energy at which ε₁ rises through zero with an ε₂ under 2, or under 5 if that zero is sharp. The strongest peak of energy loss can lie far higher. Over 8 eV ε₁ often grazes zero, so the plasmon can be many eV wide, and another zero could have counted. Its energy hasn't been tested against measurement."], "structure": {"cell": {"a": 7.502, "c": 4.042}, "sites": [["Y", "3f", 0.4164, 0, 0], ["Mg", "3g", 0.754, 0, 0.5], ["Pd", "2d", "1/3", "2/3", 0.5], ["Zn", "1a", 0, 0, 0]], "relaxed_in": "r²SCAN", "starting_structure": "a calculated one from the Open Quantum Materials Database"}, "values": {"unscreened_plasma_energy_of_free_electrons_eV": 3.92, "least_unscreened_plasma_energy_over_polarisations_eV": 2.9, "polarisation_of_plasmon_and_onset": "along c", "lowest_plasmon_eV": 12.03, "interband_onset_eV": null, "reflectance_percent": {"450 nm": 57, "550 nm": 63, "633 nm": 63, "650 nm": 63}, "permittivity_at_633_nm": {"ε1": -9.1, "ε2": 18}, "dip_in_reflectance": {"wavelength_nm": 410, "reflectance_percent": 52}, "interband_ε2": {"0.5 eV": 83, "0.75 eV": 56, "1 eV": 35, "1.25 eV": 25, "1.5 eV": 20, "2 eV": 17, "3 eV": 9.2, "5 eV": 5.4}, "plasmonic_quality_−ε1/ε2_at_633_nm": 0.5, "colour_CIELAB": {"L*": 83, "a*": -2, "b*": 6, "C*": 7}, "sunlight_absorbed_by_an_opaque_piece_percent": 34, "daylight_through_a_10_nm_film_percent": 29, "width_of_hyperbolic_range_eV": 0.0, "absorption_of_a_small_sphere_in_water_um2_per_um3": {"400 to 700 nm": 22, "700 to 1350 nm": 5.3}, "mean_interband_ε2_from_800_to_2500_nm": 40}, "ground_state": {"method": "r²SCAN", "program": "dft", "energy_above_hull_meV_per_atom": 15, "magnetic_order": "none"}, "notes_on_the_results": {"notes": ["The free electrons' plasma energy is 3.92 eV (2.9 across c and 5.4 along c). The plasmon is given for light polarised along c, where the crystal conducts best. With the transitions between bands, the lowest plasmon lies at 12.03 eV, where that polarisation's ε₁ rises through zero and ε₂, with the free electrons' part, is 0.58.", "Up to 8 eV, the mean ε₂ of the transitions between bands has a local peak of 5.8 at 5.1 eV. For light polarised along c, the ε₂ of the transitions between bands is already over 1 at 0.3 eV, the lowest energy that is looked at, so no onset is given. A clear window, in which it stays under 1 just above the plasmon, is looked for only where the plasmon lies under 5 eV.", "At 633 nm, depending on the polarisation, it reflects 65% across c and 59% along c, a contrast of 6 points.", "The absorption of a small sphere of it in water has no strong, clear peak between 0.5 and 5 eV, but rises to 79 μm² per μm³ by 5 eV. The sphere's plasmon needs ε₁ near −3.5 and a small ε₂."]}, "run_times": {"this_property": ["r²SCAN single point with independent-particle optics (9 atoms, 396 k-points, 139 bands, k·p interpolation between the k-points): 79 s on 4 vCPUs (AMD EPYC)."]}}